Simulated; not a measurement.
{"formula": "Y2CuAuSn2", "space_group": "Pm", "property": "orbital make-up of the electronic states", "method": {"name": "r²SCAN, with Löwdin's projections of the states", "program": "our DFT code", "known_error": "In our tests on 61 crystals, our DFT code and VASP agreed within 0.05 eV on a centre and 1 point on a share nine times in ten, but another choice of orbitals often changes a share by 10 to 60% of itself, and typically moves a centre by 0.1 eV, or by 0.3 for an early metal's d and 0.7 for a metal's p."}, "notes": ["Our DFT code projects the states on free atoms' orbitals, made orthogonal by Löwdin's method, and our own script averages over energy, so counts and shares are approximate.", "A shell's centre is the mean energy of the middle 80% of its filled states, over all its element's atoms, and its marks are the means around their 10% and 90% points. Its count includes its share of the bonds, so a formally empty shell has one too.", "Energies are from the Fermi level, and states are counted down to −12 eV, or −17 for Y 4d, Sn 5s and Sn 5p. A shell may have gaps between its marks, so its centre is a mean and needn't be a level. Weight in a distant band can pull a mark far out, and the centre too.", "Densities of states are of both spins, and are converged to about 5%, except beside narrow peaks and in dips. Those at the Fermi level are averaged over about 0.1 eV, so beside a steep edge they take in its tail.", "The rest of the states lies in shells that aren't named, such as most elements' outer s, or in no orbital, as between the atoms. Most metals' empty p shells aren't projected on, so their neighbours' counts and shares take in part of that weight.", "The d shell of Y is wide enough to take in part of the neighbours' states, so its weight in the filled states and at the Fermi level can be too high.", "These states are calculated without spin–orbit coupling, which would split Au 5d and Sn 5p."], "structure": {"cell": {"a": 8.069, "b": 4.651, "c": 15.425, "beta": 99.89}, "sites": [["Y", "1a", 0, 0, 0], ["Y", "1a", 0.2437, 0, 0.7508], ["Y", "1a", 0.4926, 0, 0.5022], ["Y", "1a", 0.7469, 0, 0.2444], ["Y", "1b", 0.0038, 0.5, 0.5031], ["Y", "1b", 0.2458, 0.5, 0.2445], ["Y", "1b", 0.5001, 0.5, 0.0029], ["Y", "1b", 0.7564, 0.5, 0.7543], ["Cu", "1a", 0.1847, 0, 0.5647], ["Cu", "1a", 0.687, 0, 0.0598], ["Cu", "1a", 0.9375, 0, 0.8147], ["Cu", "1b", 0.185, 0.5, 0.0598], ["Au", "1a", 0.4351, 0, 0.3119], ["Au", "1b", 0.4374, 0.5, 0.814], ["Au", "1b", 0.6865, 0.5, 0.5647], ["Au", "1b", 0.9357, 0.5, 0.3123], ["Sn", "1a", 0.1237, 0, 0.3792], ["Sn", "1a", 0.3714, 0, 0.1193], ["Sn", "1a", 0.6329, 0, 0.8787], ["Sn", "1a", 0.8815, 0, 0.6298], ["Sn", "1b", 0.1191, 0.5, 0.8779], ["Sn", "1b", 0.3661, 0.5, 0.625], ["Sn", "1b", 0.6233, 0.5, 0.3751], ["Sn", "1b", 0.8727, 0.5, 0.1193]], "relaxed_in": "r²SCAN", "starting_structure": "a calculated one from the Open Quantum Materials Database"}, "values": {"filled_shells": {"Y 4d": {"electrons_per_atom": 2.2, "centre_eV": -2.59, "lower_mark_eV": -6.7, "upper_mark_eV": -0.7}, "Cu 3d": {"electrons_per_atom": 9.7, "centre_eV": -3.58, "lower_mark_eV": -3.9, "upper_mark_eV": -3.0}, "Au 5d": {"electrons_per_atom": 9.5, "centre_eV": -5.46, "lower_mark_eV": -6.0, "upper_mark_eV": -4.6}, "Sn 5s": {"electrons_per_atom": 1.4, "centre_eV": -7.68, "lower_mark_eV": -8.9, "upper_mark_eV": -3.7}, "Sn 5p": {"electrons_per_atom": 3.2, "centre_eV": -2.44, "lower_mark_eV": -5.4, "upper_mark_eV": -1.0}}, "states_at_the_fermi_level_per_eV_per_atom": 0.094, "mean_states_per_eV_per_atom_in_ranges_from_the_fermi_level": {"−1.5 to 0 eV": 0.56, "−0.3 to 0 eV": 0.1, "0 to 0.3 eV": 0.092, "0 to 1.5 eV": 0.26}, "shares_at_the_fermi_level_percent": {"Y 4d": 64, "Sn 5p": 22, "Cu 3d": 3, "Au 5d": 2, "the rest": 8}, "states_at_the_fermi_level_per_eV_per_atom_of_its_element": {"Y 4d": 0.18, "Cu 3d": 0.017, "Au 5d": 0.013, "Sn 5s": 0.001, "Sn 5p": 0.064}}, "ground_state": {"method": "r²SCAN", "program": "our DFT code", "energy_above_hull_meV_per_atom": 9, "magnetic_order": "none"}, "notes_on_the_results": {"notes": ["Within 1.5 eV of the Fermi level the density of states, per eV and atom and averaged over about 0.1 eV, is highest (1.43) at −1.25 eV. It stays above half of that from −1.58 to −0.98 eV, which reaches beyond those 1.5 eV. Within 1.5 eV of the Fermi level it is lowest (0.079) at +0.05 eV."]}, "run_times": {"this_property": ["Our DFT code, r²SCAN single point with density of states (24 atoms, 120 k-points, 630-point k-mesh for the density of states): 10 min on 16 vCPUs (Intel Xeon)."]}}